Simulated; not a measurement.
{"material": "amorphous Si₅₀P₂₀Ti₁₆B₁₄ oxide", "family": "silicate glasses and oxynitrides", "design": {"base": "Si", "second": "P", "second_percent": 20, "third": "Ti", "third_percent": 16, "fourth": "B", "fourth_percent": 14, "nitrogen": 0}, "nominal_atomic_percent": {"B": 4.62, "O": 67.0, "P": 6.6, "Si": 16.5, "Ti": 5.28}, "method": "One cell of this glass, which learned potentials quenched from the melt and DFT then relaxed. One cell's values scatter about the glass's. Springs kept the hot anions from pairing. So fast a quench leaves more disorder than a real glass has, and the composition may really crystallise or unmix. VASP then calculated the cells in r²SCAN+rVV10 at one k-point, without spin. A cell counts as relaxed if no force is over 0.15 eV/Å. A learned potential proposes how the ions follow a strain or a field, and directions in which it slides are pinned. That can leave one cell's modulus a fifth too high. The moduli are Voigt's averages, an upper bound. Neighbours are counted within 1.32 times the cation's usual distance to its three nearest anions, and their means are over the cations. The mean bond length averages each kind of bond's median. The formation energy is from the elements' crystals and molecules, whose runs had their own cutoff and k-meshes, with no correction. The electrons' responses are plain r²SCAN's. The spectrum is of independent electrons on a finer mesh, with the empty bands raised by HSE06's shift. Tauc's line is fitted where α is 30,000 to 200,000 per cm, and no gap is given where it ends well below the cells' lowest transitions. The index is at 633 nm, from ε∞ in a finite field, with that spectrum's dispersion.", "check_against_measurements": {"summary": "Against measurements on dense films and bulk glasses of oxides and oxynitrides, this method's mean error, and its root-mean-square error in a change, were: density 1% low and 5% (45 cases); Young's modulus 18% low and 21% (29 cases); index 1% high and 3% (34 cases); dielectric constant κ 3% low and 37% (76 cases); Tauc gap 13% low and 23% (31 cases, and 1 with no value). Over amorphous materials of all sorts, they were 1% high and 2% for 50 bond lengths, and 1% high and 13% for 53 coordination numbers. No formation energy or thermal conductivity was compared.", "properties": {"density": {"bar": "met", "least_change_taken_as_resolved": "12%"}, "Young's modulus": {"bar": "missed, with an error in a change of 21% (23% among films), against a bar of 11% and 64% for predicting no change", "least_change_taken_as_resolved": "26%"}, "refractive index": {"bar": "missed, with an error in a change of 4.1% among films, against a bar of 3.5% and 19% for predicting no change", "least_change_taken_as_resolved": "7%"}, "dielectric constant κ": {"bar": "missed, with an error in a change of 37% (45% among films), against a bar of 15% and 90% for predicting no change", "least_change_taken_as_resolved": "57%"}, "Tauc gap": {"bar": "missed, with an error in a change of 23%, against a bar of 9% and 39% for predicting no change", "least_change_taken_as_resolved": "26%"}, "mean bond length": {"bar": "missed, with an error in a change of 2.7% among films, against a bar of 2% and 22% for predicting no change", "least_change_taken_as_resolved": "4%"}, "mean coordination number": {"bar": "missed, with an error in a change of 13% (15% among films), against a bar of 10% and 69% for predicting no change", "least_change_taken_as_resolved": "17%"}}}, "atoms_in_the_cell": {"B": 4, "O": 65, "P": 6, "Si": 16, "Ti": 6}, "density_g_per_cm3": 2.561, "youngs_modulus_gpa": 60.527, "mean_coordination": 4.125, "mean_bond_length_angstrom": 1.635, "formation_energy_ev_per_atom": -2.853, "static_dielectric_constant": 5.927, "refractive_index": 1.632, "tauc_gap_ev": 4.695, "bulk_modulus_gpa": 35.666, "shear_modulus_gpa": 24.864, "electronic_dielectric_constant": 2.604, "hse06_gap_between_levels_at_gamma_ev": 3.919, "failures": [], "structure_from_the_learned_potential": {"cubic_cell_side_angstrom": 10.914, "positions_angstrom": {"B": [[5.58, 9.775, 8.225], [7.923, 1.539, 4.515], [2.492, 6.765, 10.165], [1.655, 4.187, 5.866]], "O": [[5.28, 8.419, 8.17], [10.347, 9.663, 8.832], [6.454, 6.429, 3.219], [6.69, 0.666, 4.948], [8.93, 4.692, 6.735], [8.26, 2.398, 5.612], [3.85, 9.689, 1.09], [6.03, 8.82, 2.094], [2.981, 4.124, 6.291], [1.946, 2.66, 3.158], [6.698, 1.824, 8.862], [3.434, 7.481, 2.63], [7.878, 4.438, 9.082], [10.266, 9.466, 3.231], [0.992, 7.351, 3.695], [3.271, 3.826, 1.3], [3.574, 4.595, 3.685], [2.849, 1.322, 6.787], [10.561, 4.45, 8.743], [4.438, 10.713, 5.455], [2.174, 1.199, 10.905], [2.68, 9.545, 7.081], [7.487, 2.329, 3.389], [8.953, 0.606, 4.207], [6.015, 0.221, 0.786], [9.281, 6.694, 8.438], [10.766, 1.232, 9.843], [5.816, 3.321, 1.748], [5.577, 7.821, 10.518], [4.665, 10.752, 8.068], [10.086, 5.471, 0.109], [9.783, 6.355, 2.462], [8.325, 10.457, 1.856], [5.046, 5.753, 5.234], [8.1, 0.072, 10.19], [5.021, 3.754, 10.17], [7.958, 9.023, 4.096], [1.637, 5.728, 9.946], [1.261, 5.246, 5.143], [1.554, 5.174, 2.585], [1.375, 9.548, 4.898], [3.537, 6.936, 9.244], [7.957, 2.026, 0.859], [0.383, 0.756, 7.327], [8.839, 0.779, 8.017], [7.828, 6.766, 0.779], [7.183, 4.68, 4.827], [9.581, 6.943, 5.008], [0.697, 7.89, 6.943], [6.89, 10.178, 8.309], [0.753, 3.349, 10.855], [1.617, 9.351, 2.165], [2.901, 7.436, 5.461], [5.744, 5.991, 8.69], [8.829, 8.823, 6.586], [4.712, 2.193, 4.669], [0.878, 3.136, 6.283], [8.238, 4.38, 1.739], [9.729, 4.264, 4.286], [5.536, 3.697, 7.077], [4.959, 0.199, 3.126], [2.316, 7.651, 0.249], [7.048, 7.117, 5.576], [5.055, 5.728, 0.985], [1.695, 2.527, 8.761]], "P": [[5.078, 7.242, 9.213], [2.496, 3.926, 2.682], [1.214, 2.004, 10.177], [6.432, 6.026, 4.664], [7.542, 0.605, 8.832], [5.24, 0.77, 4.534]], "Si": [[1.444, 1.97, 7.245], [0.817, 8.963, 3.492], [8.403, 8.01, 5.253], [0.337, 4.783, 10.173], [1.905, 8.548, 6.075], [8.975, 5.717, 1.249], [4.798, 4.151, 0.824], [7.611, 0.473, 0.78], [8.85, 10.177, 3.363], [9.137, 5.077, 8.268], [10.339, 0.329, 8.545], [2.823, 8.521, 1.517], [5.209, 10.164, 1.786], [3.596, 10.829, 6.859], [8.591, 3.932, 5.368], [7.393, 3.046, 1.985]], "Ti": [[10.607, 5.826, 3.962], [10.04, 8.2, 7.765], [4.559, 3.895, 5.548], [6.174, 7.123, 1.39], [6.141, 3.99, 8.767], [2.684, 6.398, 3.944]]}}, "structure_relaxed_by_dft": {"cubic_cell_side_angstrom": 10.916, "positions_angstrom": {"B": [[5.577, 9.768, 8.227], [7.928, 1.531, 4.528], [2.502, 6.757, 10.174], [1.654, 4.205, 5.872]], "O": [[5.271, 8.411, 8.183], [10.339, 9.663, 8.832], [6.467, 6.429, 3.218], [6.683, 0.662, 4.958], [8.916, 4.709, 6.733], [8.257, 2.402, 5.62], [3.858, 9.694, 1.085], [6.038, 8.826, 2.088], [2.986, 4.145, 6.296], [1.944, 2.671, 3.194], [6.692, 1.82, 8.845], [3.448, 7.484, 2.632], [7.879, 4.422, 9.091], [10.266, 9.461, 3.207], [1.003, 7.349, 3.678], [3.27, 3.814, 1.32], [3.567, 4.607, 3.688], [2.849, 1.325, 6.775], [10.563, 4.456, 8.736], [4.429, 10.717, 5.443], [2.155, 1.203, 0.005], [2.676, 9.544, 7.078], [7.492, 2.311, 3.39], [8.953, 0.59, 4.23], [6.018, 0.232, 0.776], [9.266, 6.697, 8.446], [10.759, 1.241, 9.83], [5.824, 3.348, 1.773], [5.581, 7.816, 10.52], [4.665, 10.747, 8.057], [10.073, 5.452, 0.105], [9.807, 6.372, 2.455], [8.326, 10.487, 1.856], [5.052, 5.756, 5.221], [8.105, 0.097, 10.185], [5.029, 3.747, 10.183], [7.965, 9.014, 4.081], [1.635, 5.726, 9.964], [1.254, 5.264, 5.146], [1.547, 5.166, 2.586], [1.355, 9.539, 4.903], [3.555, 6.91, 9.257], [7.948, 2.053, 0.847], [0.377, 0.756, 7.319], [8.831, 0.779, 8.008], [7.822, 6.753, 0.776], [7.178, 4.675, 4.821], [9.595, 6.947, 5.001], [0.686, 7.877, 6.944], [6.889, 10.176, 8.326], [0.746, 3.344, 10.846], [1.635, 9.355, 2.171], [2.902, 7.434, 5.455], [5.762, 5.987, 8.697], [8.838, 8.83, 6.582], [4.72, 2.196, 4.667], [0.882, 3.15, 6.292], [8.257, 4.388, 1.782], [9.735, 4.265, 4.288], [5.54, 3.703, 7.067], [4.977, 0.206, 3.123], [2.329, 7.656, 0.247], [7.064, 7.103, 5.572], [5.03, 5.736, 0.996], [1.701, 2.512, 8.762]], "P": [[5.088, 7.232, 9.215], [2.492, 3.926, 2.695], [1.206, 2.0, 10.176], [6.44, 6.025, 4.657], [7.537, 0.605, 8.826], [5.24, 0.77, 4.533]], "Si": [[1.442, 1.967, 7.239], [0.814, 8.966, 3.486], [8.413, 8.011, 5.249], [0.334, 4.783, 10.17], [1.896, 8.54, 6.082], [8.981, 5.721, 1.258], [4.796, 4.153, 0.835], [7.612, 0.495, 0.772], [8.855, 10.179, 3.358], [9.131, 5.078, 8.272], [10.331, 0.328, 8.536], [2.836, 8.523, 1.512], [5.217, 10.172, 1.779], [3.594, 10.829, 6.853], [8.592, 3.936, 5.37], [7.402, 3.056, 2.0]], "Ti": [[10.616, 5.823, 3.96], [10.032, 8.198, 7.772], [4.561, 3.898, 5.554], [6.172, 7.124, 1.386], [6.142, 3.984, 8.773], [2.696, 6.408, 3.941]]}}, "run_times": ["melt and quench on the learned potential PET-MAD-S 1.6 (with VASP's single points, to correct its pressure), 6 runs (97 to 103 atoms): 5,817 to 14,635 s each on 4 vCPUs (AMD EPYC).", "r²SCAN+rVV10 relaxation in VASP, 6 runs (97 to 103 atoms): 268 to 4,377 s each on 16 vCPUs (AMD EPYC, Intel Xeon).", "r²SCAN response to a field in VASP, 4 runs (97 to 103 atoms): 906 to 2,804 s each on 16 vCPUs (AMD EPYC, Intel Xeon).", "r²SCAN response to a field in VASP (again, by damped steps, as the Born charges had missed their sum rule), 2 runs (103 atoms): 2,741 to 3,158 s each on 16 vCPUs (AMD EPYC).", "r²SCAN+rVV10 force constants in VASP, 4 runs (97 to 103 atoms): 552 to 4,215 s each on 16 vCPUs (AMD EPYC, Intel Xeon).", "r²SCAN+rVV10 elastic constants in VASP, 6 runs (97 to 103 atoms): 818 to 1,370 s each on 16 vCPUs (AMD EPYC, Intel Xeon).", "HSE06 levels in VASP, 4 runs (97 to 103 atoms): 169 to 237 s each on 16 vCPUs (AMD EPYC, Intel Xeon).", "r²SCAN optical spectrum in VASP, 4 runs (97 to 103 atoms): 699 to 851 s each on 16 vCPUs (AMD EPYC)."]}